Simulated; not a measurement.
{"formula": "CaTiO3", "space_group": "Cmcm", "property": "pair of antisites", "of": {"defect": "Ca and Ti on each other's sites", "charge": 0}, "method": {"name": "r²SCAN supercell, relaxed in a fixed cell", "program": "dft", "known_error": "It wasn't checked against measurement; in our tests larger cells changed it by up to 0.52 eV, and may change it by more where the two atoms aren't neighbours or leave their sites."}, "notes": ["Only the neutral defect was calculated, though in a crystal with a gap a charged one may cost less.", "An element's sites are numbered in the order in which the structure lists them.", "The remaining notes are on the crystal's structure and ground state.", "A real form can lie above another if it is made at high pressure or temperature. DFT can also misrank two forms, as r²SCAN puts rutile above anatase, and hcp Co above bcc.", "The gap in r²SCAN is typically 20 to 30% too narrow, by our tests."], "values": {"energy_to_exchange_two_nearby_atoms_eV": null}, "structure": {"cell": {"a": 7.599, "b": 7.675, "c": 7.668}, "sites": [["Ca", "4c", 0, 0.0097, 0.25], ["Ca", "4c", 0, 0.5148, 0.25], ["Ti", "8d", 0.25, 0.25, 0], ["O", "8e", 0.2052, 0, 0], ["O", "8f", 0, 0.2919, 0.0438], ["O", "8g", 0.2048, 0.745, 0.25]], "relaxed_in": "r²SCAN", "starting_structure": "a calculated one from the Materials Project"}, "ground_state": {"method": "r²SCAN", "program": "dft", "energy_above_hull_meV_per_atom": 12, "magnetic_order": "none"}, "notes_on_the_results": {"notes": ["Its energy isn't settled. The crystal itself has a lower form, into which the defect lets it relax. With both atoms back on their own sites, the supercell of 80 atoms relaxes to 10 meV per atom under the crystal, or 0.83 eV in all. There O has moved furthest, by 0.34 Å, and to within 0.1 Å the space group is P2_1/m. In a supercell of 80 atoms that repeats every 10.8 Å, the calculation gave 3.53 eV for the exchange of Ca2–Ti (3.38 Å). The swap is set against the supercell relaxed without it, which lies 0.83 eV under the undistorted crystal. A lone swap's energy in this crystal may be very different, so nothing here counts as a value. A learned potential (PET-OMat) finds the crystal itself ready to distort, as DFT does, so DFT started from the undistorted crystal. Other minima weren't looked for, and one may be lower.", "The remaining notes are on the crystal's structure and ground state.", "The crystal lies 12 meV per atom above another structure of this formula, a measured one (COD 1567488) in space group Pnma."]}, "run_times": {"this_property": ["The learned potential PET-OMat, relaxations of a supercell with an antisite pair (80 atoms, 4 defect positions): 74 s on 16 vCPUs (AMD EPYC).", "r²SCAN relaxation in a fixed cell, 5 runs (80 atoms, 2×2×2 k-mesh): from 39 s (6 steps) to 91 s (9 steps) on 16 vCPUs (Intel Xeon), summing to 6.0 min.", "r²SCAN single point, 10 runs (80 atoms): from 36 s to 50 s (both of those: 2×2×2 k-mesh, spin-polarised) on 16 vCPUs (Intel Xeon), summing to 7.2 min.", "r²SCAN single point, 2 runs (20 atoms): 5 s (32 k-points) and 6 s (64 k-points) on 4 vCPUs (AMD EPYC).", "Together these used 3.8 vCPU-hours.", "Its runs, timed or not, include those on the perfect crystal."]}}